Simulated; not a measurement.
{"material": "amorphous Si₃₆Ge₂₄Te₄₀", "nominal_atomic_percent": {"Ge": 24.0, "Si": 36.0, "Te": 40.0}, "how_its_cells_were_made": "A learned potential (a NEP) cooled 6 melts of about 100 atoms (starting temperature 1200 K) at 0.7 K/ps, under 0.3 GPa, and another, PET-MAD, annealed them. VASP, in r²SCAN+rVV10 without spin, then relaxed each glass's atoms and volume at 0 K. The melts were cooled under a load, which was chosen to bring six trial glasses near their measured densities. So fast a quench leaves more disorder than a real glass has, and the composition may really crystallise or unmix.", "cell": "Number 3 of 6. One cell's values scatter about the glass's.", "atoms_in_the_cell": {"Ge": 24, "Si": 36, "Te": 40}, "structure": {"method": "A learned potential's quench, last relaxed in r²SCAN+rVV10 by our DFT code.", "cubic_cell_side_angstrom": 14.208, "positions_angstrom": {"Ge": [[5.17, 5.54, 6.69], [3.9, 10.4, 5.41], [10.78, 3.22, 10.15], [12.36, 4.38, 11.61], [1.68, 12.58, 14.03], [13.65, 5.54, 9.86], [8.66, 9.01, 12.63], [2.01, 8.95, 4.73], [10.4, 0.9, 0.25], [5.53, 10.02, 11.57], [1.57, 2.17, 13.16], [5.54, 12.22, 5.07], [10.76, 7.67, 2.45], [9.73, 0.86, 2.6], [13.05, 0.41, 11.25], [4.79, 4.72, 13.21], [8.25, 13.28, 3.5], [10.31, 10.13, 2.0], [9.45, 11.24, 4.05], [5.22, 2.51, 12.05], [8.7, 3.22, 11.34], [1.17, 12.75, 3.69], [9.73, 13.6, 9.3], [1.78, 4.51, 2.03]], "Si": [[8.86, 5.92, 5.44], [6.62, 6.18, 4.78], [5.67, 5.1, 2.93], [3.41, 5.64, 3.29], [10.49, 4.34, 8.11], [13.75, 1.33, 2.12], [3.0, 5.2, 5.56], [3.23, 1.1, 11.77], [8.47, 9.49, 5.32], [3.85, 9.53, 7.62], [8.67, 2.39, 13.6], [9.84, 3.95, 4.68], [10.99, 12.76, 14.07], [10.11, 7.8, 4.85], [12.39, 2.3, 0.48], [2.47, 4.27, 13.95], [0.39, 14.02, 9.45], [8.6, 3.0, 2.95], [4.41, 6.63, 11.71], [11.5, 1.04, 9.54], [10.34, 5.73, 0.9], [2.19, 10.3, 9.04], [8.54, 4.22, 0.92], [9.15, 12.53, 7.22], [1.39, 2.48, 3.16], [6.74, 2.49, 10.18], [1.81, 8.51, 10.46], [6.51, 5.44, 0.7], [13.46, 2.42, 12.59], [2.98, 6.57, 9.86], [1.27, 0.56, 0.73], [14.05, 5.75, 1.32], [10.87, 6.01, 12.85], [4.46, 7.34, 8.22], [12.13, 4.41, 1.51], [12.26, 12.54, 12.11]], "Te": [[6.46, 1.26, 14.02], [1.42, 6.99, 6.41], [13.39, 7.93, 2.36], [1.87, 2.9, 5.65], [7.2, 0.0, 9.97], [2.96, 7.96, 2.45], [6.96, 7.95, 0.47], [2.57, 11.28, 1.88], [0.24, 11.74, 8.33], [11.31, 8.49, 12.89], [0.13, 11.11, 12.47], [2.98, 12.98, 5.73], [7.58, 14.1, 5.96], [3.29, 8.8, 12.69], [3.25, 1.0, 2.24], [1.79, 4.41, 9.6], [5.94, 12.6, 2.48], [12.07, 0.5, 3.82], [10.69, 11.42, 10.44], [13.15, 0.9, 7.65], [6.21, 7.71, 10.17], [3.95, 13.1, 12.83], [5.33, 3.29, 8.19], [8.75, 6.13, 7.96], [12.44, 11.58, 1.58], [9.77, 2.41, 6.67], [4.53, 11.35, 9.37], [14.15, 10.52, 4.73], [8.69, 5.81, 11.59], [2.76, 0.74, 9.31], [6.21, 2.75, 3.82], [11.99, 8.25, 6.3], [8.82, 11.33, 0.07], [0.8, 6.06, 13.18], [11.17, 12.09, 5.82], [12.25, 4.43, 4.05], [12.85, 4.86, 7.5], [13.61, 8.17, 9.99], [8.13, 10.25, 7.74], [6.32, 8.66, 4.27]]}}, "density": {"method": "The volume that VASP's r²SCAN+rVV10 gave after the learned potential's quench.", "known_error": "It was about 4% under the measured density in 32 chalcogenide glasses and films.", "g_per_cm3": 4.55}, "thermal_conductivity": {"method": "Calculated by the harmonic theory of Allen and Feldman, in r²SCAN+rVV10 without spin, by our plane-wave PAW DFT code. That relaxed the cell's atoms again at its volume, to 0.003 eV/Å, and found its force constants by perturbation theory, at 300 eV and Γ. They were interpolated to 4×4×4 wavevectors. The long-ranged forces of the Born charges are left out in this cell, where the filled and empty levels at that k-point, which may be a defect's, lie within 0.5 eV, and the levels there are smeared by 0.05 eV. A mode's diffusivity sums its couplings to the others by the heat flux, and we gave that sum's delta function a Gaussian's standard deviation of 0.49 meV, which is four spacings of the lower half of the modes. The modes have Bose–Einstein statistics, and the structure is frozen at every temperature. Anharmonicity, the long free paths of sound waves, any electrons' heat and a film's interfaces are left out.", "known_error": "It usually reads low, and it failed its check on changes. For about 35 chalcogenide glasses and films at room temperature, it gave a median of about 0.75 of the measured value, and 0.6 to 1.15 for eight in ten. Most bulk selenides read about 0.7, as did Ge₂Sb₂Te₅, the best-measured film, while one laboratory's films and two Te-rich glasses mostly read high. It followed the changes among bulk Ge–Ga–Se glasses, but among like tellurides it did worse than assuming none. Other temperatures are unchecked, and many such glasses soften or crystallise below 600 K.", "at_300_k_w_per_m_k": 0.157, "along_x_y_and_z_at_300_k_w_per_m_k": [0.163, 0.161, 0.147], "by_temperature_w_per_m_k": {"100 K": 0.136, "150 K": 0.147, "200 K": 0.152, "250 K": 0.155, "300 K": 0.157, "400 K": 0.159, "500 K": 0.16, "600 K": 0.16}}, "run_times": ["r²SCAN+rVV10 relaxation, perturbation theory and Allen–Feldman sums in our DFT code (100 atoms): 718 s on 16 vCPUs (AMD EPYC)."]}